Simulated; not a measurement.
{"formula": "Li2EuGeSe4", "space_group": "I-42m", "property": "Mössbauer parameters", "of": {"nucleus": "151Eu"}, "method": {"name": "r²SCAN", "program": "dft", "known_error": "In our tests its isomer shifts missed 26 measured ones by 1.3 mm/s on average, of a range of 14."}, "notes": ["The parameters are for atoms at rest. Velocities are for the γ ray of 21.54 keV. The coupling is eQVzz, for the ground level's tabulated quadrupole moment Q of +903 mb (Stone, IAEA, INDC(NDS)-0833, 2021).", "The isomer shift is against EuF₃, from the density at the nucleus by a straight line that is fitted to the measured shifts of 26 sites. It spreads the shifts of Eu(II) about half as widely again as they are measured. For Eu(III) it has held only in oxides and a fluoride. Beside Cl and Br, r²SCAN left that ion partly divalent, and its shift 4 mm/s too low. We haven't compared this nucleus's calculated couplings with measured ones.", "Spin–orbit coupling is left out, which can move the gradients at and beside Eu. In our tests it moved some heavy elements' by next to nothing, and Bi's in Bi₂Se₃ by over half.", "The gradients are those of the magnetic state, whose order, uneven filling of the orbitals or slight distortion can give a site a gradient or an asymmetry that the structure's symmetry forbids.", "The remaining notes are on the crystal's structure and ground state.", "r²SCAN can make the volume of a compound of divalent Eu 5% too small.", "r²SCAN puts europium's filled 4f states too high, so the real gap may be much wider than r²SCAN's.", "r²SCAN can choose the wrong magnetic order, or give one to a crystal that really has none."], "values": {"sites": {"Eu": {"isomer_shift_mm_per_s": -13.5, "quadrupole_coupling_mm_per_s": -2.43, "Vzz_1e21_V_per_m2": -1.93, "asymmetry": 0, "Vzz_axis": "along c"}}}, "structure": {"cell": {"a": 6.899, "c": 7.979}, "sites": [["Li", "4d", 0, 0.5, 0.25], ["Eu", "2a", 0, 0, 0], ["Ge", "2b", 0, 0, 0.5], ["Se", "8i", 0.199, 0.199, 0.3319]], "relaxed_in": "r²SCAN", "starting_structure": "a calculated one, made by putting other elements into a structure from the Materials Project or the Crystallography Open Database and relaxing it with the learned potential PET-OMat"}, "ground_state": {"method": "r²SCAN", "program": "dft", "energy_above_hull_meV_per_atom": 0, "magnetic_order": "antiferromagnetic"}, "notes_on_the_results": {"notes": ["No hyperfine field is given, since in our tests at Eu and Gd its contact part was 3 to 8 times the whole measured field."]}, "run_times": {"this_property": ["r²SCAN single point with electric field gradients (16 atoms, 96 k-points, spin-polarised): 82 s on 4 vCPUs (Intel Xeon)."]}}